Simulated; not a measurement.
{"material": "amorphous Ge₅Te₅₉Se₃₆", "family": "selector and phase-change alloys", "design": {"base": "Te", "second": "Se", "second_percent": 36, "third": "Ge", "third_percent": 5, "fourth": null, "fourth_percent": 0}, "nominal_atomic_percent": {"Ge": 5.0, "Se": 36.0, "Te": 59.0}, "method": "One cell of this glass. A learned potential (a NEP) made a melt of about 100 atoms at 1400 K. The DFT code then cooled it on r²SCAN+rVV10's own forces, from 1200 to 300 K at 14 K/ps under 0.3 GPa, at Γ, with large-core PAW datasets, a cutoff of 300 eV, a smearing of 0.15 eV, steps of 10 fs and a loose convergence of the electrons. It then relaxed the atoms and the volume at 0 K, with its usual datasets. One cell's values scatter about the glass's. The load was chosen to bring six trial glasses near their measured densities when a learned potential cooled them. So fast a quench leaves more disorder than a real glass has, and the composition may really crystallise or unmix. The DFT code calculated the cells in r²SCAN+rVV10 at Γ, without spin. A cell counts as relaxed if no force is over 0.15 eV/Å. A learned potential proposes how the ions follow a strain or a field, and directions in which it slides are pinned. That can leave one cell's modulus a fifth too high. The moduli are Voigt's averages, an upper bound. Neighbours are counted within 0.4 Å of the sum of their covalent radii but not across four-membered rings, and their means are over the atoms. The mean bond length averages each kind of bond's median. The formation energy is from the elements' crystals, in the same build and at the same cutoff but on their own k-meshes, with no correction. The electrons' responses are plain r²SCAN's. ε∞ and the Born charges are by perturbation theory, on a shifted 2×2×2 mesh. The spectrum is the DFT code's, of independent electrons on a 2×2×2 mesh, with the empty bands raised by HSE06's shift. Tauc's line is fitted where α is 100,000 to 400,000 per cm. The index is at 1550 nm, from that spectrum alone. The index leaves out the defects' absorption, below the Tauc gap or under 0.25 eV in r²SCAN. From that cut up to the foot of the range of Tauc's fit, or to 0.2 eV above the cut if that is higher, ε₂ is capped by a curve of Tauc's form, (1 − cut/E)², which is scaled to meet the spectrum there, so that ε₂ falls to zero with no step. That shape is a choice. The cut, and the share of ε₂ that the cap keeps, are the whole glass's. A nearly gapless cell's index can be a fifth from the others'. In plain r²SCAN this cell's gap is 0.66 eV at Γ, but 0.58 eV on the spectrum's mesh, so a gap at Γ overstates its band gap.", "check_against_measurements": "None of these values has been checked against measurements.", "atoms_in_the_cell": {"Ge": 5, "Se": 36, "Te": 59}, "density_g_per_cm3": 5.208, "youngs_modulus_gpa": null, "mean_coordination": 2.28, "mean_bond_length_angstrom": 2.638, "formation_energy_ev_per_atom": 0.062, "static_dielectric_constant": 21.568, "refractive_index": 3.733, "tauc_gap_ev": 0.975, "bulk_modulus_gpa": null, "shear_modulus_gpa": null, "electronic_dielectric_constant": 13.253, "hse06_gap_between_levels_at_gamma_ev": 0.964, "failures": [], "structure_relaxed_by_dft": {"cubic_cell_side_angstrom": 15.07, "positions_angstrom": {"Ge": [[0.923, 14.42, 4.142], [3.279, 10.024, 0.216], [1.53, 0.32, 7.199], [9.116, 7.689, 3.844], [10.906, 13.914, 8.892]], "Se": [[8.83, 14.82, 5.267], [0.099, 3.117, 12.989], [1.006, 5.328, 14.999], [1.463, 2.461, 8.337], [5.205, 9.572, 7.285], [0.454, 0.367, 1.983], [9.372, 7.073, 1.498], [10.159, 1.116, 8.751], [1.164, 4.684, 3.931], [8.575, 5.167, 7.75], [6.848, 0.758, 4.41], [9.366, 12.589, 10.124], [6.348, 6.003, 7.18], [7.538, 11.746, 12.819], [4.901, 8.609, 14.335], [11.388, 3.99, 2.691], [5.914, 0.07, 12.503], [2.267, 11.229, 13.458], [4.226, 11.385, 1.91], [9.256, 9.984, 4.345], [12.463, 8.05, 1.91], [3.534, 8.101, 3.441], [14.58, 0.09, 5.923], [13.439, 14.829, 13.755], [11.123, 12.907, 6.735], [10.811, 6.593, 5.114], [6.322, 3.788, 1.723], [0.409, 12.083, 3.834], [2.383, 15.055, 13.508], [6.905, 6.975, 4.246], [14.31, 6.436, 6.889], [3.284, 4.687, 5.051], [14.059, 12.345, 1.983], [2.301, 1.848, 1.773], [9.062, 8.381, 9.803], [13.226, 11.799, 12.135]], "Te": [[11.569, 10.493, 7.46], [15.026, 8.19, 5.211], [6.409, 2.874, 5.727], [13.289, 13.931, 9.854], [5.681, 5.783, 9.621], [6.267, 11.241, 8.974], [7.66, 5.878, 13.579], [3.196, 0.042, 5.161], [9.563, 13.396, 12.582], [10.812, 8.998, 12.499], [5.776, 13.324, 7.157], [10.708, 1.126, 4.304], [13.211, 5.601, 1.929], [8.038, 1.434, 12.697], [6.208, 3.738, 12.8], [4.506, 0.573, 1.82], [12.186, 1.958, 7.458], [10.043, 4.887, 11.434], [9.059, 9.404, 7.182], [8.526, 9.683, 14.023], [1.428, 13.231, 14.918], [6.835, 0.091, 9.029], [6.907, 6.333, 1.332], [11.405, 5.558, 9.117], [3.361, 7.132, 5.804], [10.361, 11.113, 0.834], [10.069, 2.97, 0.713], [12.836, 10.106, 14.094], [8.227, 12.137, 2.375], [3.796, 11.123, 5.818], [5.362, 13.934, 14.762], [0.346, 0.779, 11.988], [2.701, 1.685, 10.447], [12.606, 9.16, 4.302], [14.618, 4.073, 5.738], [12.655, 2.999, 14.077], [5.742, 9.44, 3.076], [11.682, 12.619, 2.966], [5.13, 2.0, 8.048], [1.531, 11.523, 7.372], [8.061, 14.496, 0.836], [3.348, 4.448, 13.854], [13.445, 3.714, 9.24], [1.153, 8.999, 1.354], [11.848, 5.618, 13.386], [2.208, 6.043, 9.899], [10.95, 0.191, 1.657], [3.988, 4.737, 1.489], [14.773, 6.083, 11.149], [2.212, 13.642, 9.037], [6.651, 8.288, 10.511], [9.475, 4.447, 5.499], [0.348, 7.613, 14.174], [4.293, 11.503, 11.093], [13.377, 8.258, 10.022], [2.999, 9.092, 10.245], [3.628, 7.249, 12.362], [12.055, 0.6, 11.775], [14.997, 10.348, 10.931]]}}, "notes_on_the_results": {"why_null": "Values of youngs_modulus_gpa, bulk_modulus_gpa and shear_modulus_gpa that aren't known to be sound are left out."}, "run_times": ["melt and quench on a learned NEP in LAMMPS, and an anneal on PET-MAD-S 1.6, of which only 4 hot melts are used here, 6 runs (100 atoms): 860 to 2,429 s each on 4 vCPUs (AMD EPYC).", "r²SCAN+rVV10 dynamics in the DFT code, for one of a quench's four stages, 16 runs (100 atoms): 196 to 267 s each on one H100.", "r²SCAN+rVV10 relaxation, 4 runs (100 atoms): 208 to 329 s each on 8 vCPUs (Intel Xeon).", "r²SCAN optical spectrum and HSE06 levels in the DFT code, 4 runs (100 atoms): 187 to 538 s each on 16 vCPUs (AMD EPYC, Intel Xeon).", "r²SCAN+rVV10 elastic constants in the DFT code, with the ions' moves proposed by the learned potential PET-MAD-S 1.6, 4 runs (100 atoms): 261 to 480 s each on 16 vCPUs (AMD EPYC, Intel Xeon).", "r²SCAN response to a field in the DFT code, 3 runs (100 atoms): 23 to 26 s each on one H100.", "r²SCAN+rVV10 force constants in the DFT code, along moves proposed by the learned potential PET-MAD-S 1.6, 3 runs (100 atoms): 168 to 284 s each on 16 vCPUs (AMD EPYC, Intel Xeon)."]}